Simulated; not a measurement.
{"formula": "SrAgF5", "space_group": "C2/c", "property": "orbital make-up of the electronic states", "method": {"name": "r²SCAN, with Löwdin's projections of the states", "program": "our DFT code", "known_error": "In our tests on 61 crystals, our DFT code and VASP agreed within 0.05 eV on a centre and 1 point on a share nine times in ten, but another choice of orbitals often changes a share by 10 to 60% of itself, and typically moves a centre by 0.1 eV, or by 0.3 for an early metal's d and 0.7 for a metal's p."}, "notes": ["Our DFT code projects the states on free atoms' orbitals, made orthogonal by Löwdin's method, and our own script averages over energy, so counts and shares are approximate.", "A shell's centre is the mean energy of the middle 80% of its filled states, over all its element's atoms, and its marks are the means around their 10% and 90% points. Its count includes its share of the bonds, so a formally empty shell has one too.", "What a shell has below the lowest energy that is counted, as in the 2s bands of N, O and F, is left out, so its count can be short.", "Energies are from the valence-band top, and states are counted down to −12 eV. A shell may have gaps between its marks, so its centre is a mean and needn't be a level. Weight in a distant band can pull a mark far out, and the centre too.", "The shares of the highest filled and the lowest empty state are means over any states that are degenerate with them. Those within 0.3 eV can differ, since a flatter band nearby can outweigh that state.", "The rest of the states lies in shells that aren't named, such as most elements' outer s, or in no orbital, as between the atoms. Most metals' empty p shells aren't projected on, so their neighbours' counts and shares take in part of that weight.", "The empty d shell of Sr is projected on for the shares, and not for the counts.", "The d shell of Sr is wide enough to take in part of the neighbours' states, so its weight in the filled states can be too high.", "The remaining notes are on the crystal's structure and ground state.", "r²SCAN can choose the wrong magnetic order, or give one to a crystal that really has none."], "caution": "The crystal's structure or ground state is in some doubt; see the notes after the results.", "values": {"filled_shells": {"Ag 4d": {"electrons_per_atom": 8.9, "centre_eV": -3.87, "lower_mark_eV": -5.9, "upper_mark_eV": -1.0}, "F 2p": {"electrons_per_atom": 5.7, "centre_eV": -2.61, "lower_mark_eV": -4.9, "upper_mark_eV": -1.3}}, "shares_within_0.3_eV_of_the_valence_band_top_percent": {"F 2p": 58, "Ag 4d": 38, "Sr 4d": 1, "the rest": 3}, "shares_within_0.3_eV_of_the_conduction_band_bottom_percent": {"Ag 4d": 51, "F 2p": 46, "Sr 4d": 1, "the rest": 3}, "shares_of_the_highest_filled_state_percent": {"F 2p": 60, "Ag 4d": 36, "the rest": 3}, "shares_of_the_lowest_empty_state_percent": {"Ag 4d": 53, "F 2p": 43, "Sr 4d": 1, "the rest": 3}}, "structure": {"cell": {"a": 9.648, "b": 6.857, "c": 8.151, "beta": 115.01}, "sites": [["Ag", "4a", 0, 0, 0], ["Sr", "4e", 0, 0.4555, 0.25], ["F", "4e", 0, 0.0664, 0.25], ["F", "8f", 0.0107, 0.3012, 0.9775], ["F", "8f", 0.2305, 0.0226, 0.6176]], "relaxed_in": "r²SCAN", "starting_structure": "a calculated one from the Alexandria database"}, "ground_state": {"method": "r²SCAN", "program": "our DFT code", "energy_above_hull_meV_per_atom": 72, "magnetic_order": "antiferromagnetic"}, "notes_on_the_results": {"notes": ["The remaining notes are on the crystal's structure and ground state.", "Against the structure on which the magnetic orders were first compared, the lowest one's relaxation strains the crystal by up to 1.3% and shifts atoms by up to 0.04 Å.", "Without a U, the gap in r²SCAN of a compound with moments on an open d shell can be several times too narrow."]}, "run_times": {"this_property": ["Our DFT code, r²SCAN single point with density of states, 2 runs (28 atoms, 72 k-points, 528-point k-mesh for the density of states, spin-polarised): 4.2 to 4.3 min each on 16 vCPUs (AMD EPYC).", "Of these, the runs added for the analysis of the shells (methods run: r²SCAN) used 69 vCPU-minutes.", "Of these, the runs added for the analysis of the band edges (methods run: r²SCAN) used 67 vCPU-minutes.", "A calculation may also rest on runs that weren't added for it."]}}